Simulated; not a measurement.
{"formula": "C12H12Cl4N2O2Pu", "space_group": "P-1", "property": "refractive index and optical absorption", "method": {"name": "r²SCAN+rVV10 by independent particles, moved to HSE06's gap, without excitons, local fields, phonons or spin–orbit coupling", "program": "dft", "known_error": "We have no test on magnets, and in our tests on 54 other crystals with direct gaps over 1.2 eV, it missed the refractive index measured below the gap by 3% on average."}, "notes": ["Spin–orbit coupling, which is left out, splits a partly filled f shell, and may change the gap and this spectrum markedly.", "The onsets share the error of HSE06's gap. We have no test on such magnets, and in our tests on four magnetic dioxides of actinides HSE06 missed the measured gap by 0.3 eV on average.", "The remaining notes are on the crystal's structure and ground state.", "A partly filled 5f shell has several states in r²SCAN, and a calculation can end in one that is up to 0.1 eV per atom above the lowest, with another gap and another ranking of the magnetic orders.", "r²SCAN puts the filled 5f levels of plutonium too high and the empty ones too low, so the real gap may be much wider than r²SCAN's.", "r²SCAN+rVV10 can choose the wrong magnetic order, or give one to a crystal that really has none."], "caution": "The crystal's structure or ground state is in some doubt; see the notes after the results.", "values": {"refractive_index_at_long_wavelengths": 1.88, "electronic_permittivity": 3.54, "refractive_index_at_589_nm": 1.98, "refractive_index_at_589_nm_by_polarisation": {"at 37° from c": 1.7, "at 31° from b": 1.93, "at 32° from a": 2.26}, "birefringence_at_long_wavelengths": 0.432, "birefringence_at_589_nm": 0.563, "abbe_number": null, "onset_of_direct_absorption_at_1_per_μm_eV": 3.07, "onset_above_band_gap_eV": 0.5, "onset_of_direct_absorption_at_10_per_μm_eV": 3.47, "direct_absorption_at_589_nm_per_μm": 0, "efficiency_of_an_ideal_solar_cell_0.5_μm_thick_by_direct_absorption_percent": 5.3}, "structure": {"cell": {"a": 6.848, "b": 8.126, "c": 8.227, "alpha": 80.94, "beta": 74.99, "gamma": 65.7}, "sites": [["N", "2i", 0.44, 0.3105, 0.7614], ["H", "2i", 0.1045, 0.7751, 0.5366], ["H", "2i", 0.1502, 0.3211, 0.416], ["H", "2i", 0.2654, 0.5284, 0.9113], ["H", "2i", 0.3332, 0.2499, 0.8197], ["H", "2i", 0.3839, 0.9023, 0.3934], ["H", "2i", 0.4686, 0.3233, 0.2171], ["Pu", "1a", 0, 0, 0], ["C", "2i", 0.0999, 0.458, 0.4514], ["C", "2i", 0.2374, 0.7039, 0.4364], ["C", "2i", 0.2589, 0.5399, 0.3838], ["C", "2i", 0.39, 0.7765, 0.3605], ["C", "2i", 0.409, 0.4695, 0.8134], ["C", "2i", 0.4429, 0.452, 0.2588], ["O", "2i", 0.2184, 0.8007, 0.0357], ["Cl", "2i", 0.1577, 0.2011, 0.113], ["Cl", "2i", 0.237, 0.0359, 0.6956]], "relaxed_in": "r²SCAN+rVV10", "starting_structure": "a measured one from the Crystallography Open Database"}, "ground_state": {"method": "r²SCAN+rVV10", "program": "dft", "energy_above_hull_meV_per_atom": 230, "magnetic_order": "ferromagnetic", "kind_of_order_is_decided_in_this_method": false}, "notes_on_the_results": {"notes": ["Every transition is moved up by 1.03 eV, which makes the least direct gap 2.57 eV, as in HSE06. That is also its band gap, to within 0.02 eV.", "The transition across r²SCAN+rVV10's least direct gap, at Γ, is forbidden or nearly so: its Kane energy 2|p|²/m is under 0.01 eV. The first transition at that point whose mean Kane energy is 1 eV or more lies 0.94 eV higher.", "Direct absorption that is under 1 per μm, but can still matter in a thick piece, begins at the least direct gap of 2.57 eV.", "Some polarisation reaches 1 per μm at 2.86 eV, and at 3.46 eV all of them do, a spread of 0.60 eV. The first polarisation lies nearly perpendicular to the ab plane and the last at 51° from c, 45° apart. In between, the strongest absorption falls back to 1.7 per μm, at 3.00 eV.", "Up to 10 eV, the mean ε₂, smoothed by 0.1 eV, has peaks of 4.2 at 3.7 eV, 1.7 at 5.8 eV, 2.2 at 6.7 eV and 2.3 at 8.3 eV.", "The mean index rises by 0.1035 from 656 to 486 nm, for an Abbe number of 9.5, which doesn't count, since the crystal absorbs at or near those wavelengths.", "Sunlight (AM1.5G) offers 5.5 mA/cm² above the band gap of 2.56 eV, of which a film 500 nm thick on a mirror, with no reflection at its front, absorbs 2.6. With only the radiative loss of a perfect absorber with that gap, a film's efficiency would be 5.3%.", "In a magnet one shift for all transitions is crude, and those within an ion's own shell, which colour many such crystals, are missing. Local fields, which are strong in a molecule or a molecular ion, would lower the index most along its bonds, and can halve the birefringence, though they hardly changed a carbonate's. With Pu, spin–orbit coupling could lower the edge by anything from almost nothing to about 1.2 eV, and no value from this spectrum is corrected for that. If p, d or f levels of Pu form a band edge, spin–orbit coupling mixes them, which can brighten a weak or forbidden transition, though not one that parity forbids, and can shrink the spread between polarisations. r²SCAN+rVV10 misplaces the f levels of Pu, so the transitions from or to them are unreliable.", "The remaining notes are on the crystal's structure and ground state.", "The ground state's moments on plutonium are the spins alone, without the orbital moments that spin–orbit coupling brings. The real moments on plutonium, and their order, may be quite different, or they may vanish.", "The magnetic order is undecided, since the lowest states are too close to rank with confidence."]}, "run_times": {"this_property": ["HSE06 single point with band energies, 2 runs (33 atoms, 3×3×3 k-mesh, bands at 9 k-points, spin-polarised): 15 to 21 min each on 16 vCPUs.", "PBEsol+U single point, 2 runs (33 atoms, 8 k-points, spin-polarised): 24 to 55 s each on 4 vCPUs (Intel Xeon).", "PBEsol+U single point (33 atoms, 8 k-points, spin-polarised): 25 s on 16 vCPUs (AMD EPYC).", "PBEsol+U search for the lowest filling of the orbitals (33 atoms, 8 k-points, spin-polarised, light settings): 5.1 min on 4 vCPUs (Intel Xeon).", "r²SCAN+rVV10 single point with independent-particle optics, 2 runs (33 atoms, 120 k-points, spin-polarised): 3.7 min (1 k-point for the optics, 58 empty bands) and 15 min (103 empty bands, k·p interpolation between the k-points) on 16 vCPUs.", "Together these used 15 vCPU-hours."]}}